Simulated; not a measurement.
{"formula": "Hg2SnSiP4", "space_group": "I-4", "property": "surface energy and band edges", "of": {"face": "(2 1 1)", "terminations": ["half a plane of Sn, with P at 0.46 Å beneath it as cut", "half a plane of Sn, with P at 0.36 Å beneath it as cut"]}, "method": {"name": "r²SCAN on a slab", "program": "dft"}, "notes": ["The cut leaves half of one plane on each side, and a face that ends in a whole plane can have very different values.", "The cut breaks 6.8 Hg–P (2.55 to 2.58 Å), 2.7 Sn–P (2.52 Å) and 1.4 Si–P (2.26 Å) bonds per nm², for the two new faces together.", "The slab's two sides differ, so its energy and stress are their means, and any pair of numbers is in the order of the terminations.", "The slab is bare and stoichiometric. A learned potential (PET-OMat) chose its cut.", "The values leave out spin–orbit coupling."], "caution": "Some of these results are doubtful; see the notes after them.", "structure": {"cell": {"a": 5.782, "c": 11.119}, "sites": [["Hg", "2a", 0, 0, 0], ["Hg", "2c", 0, 0.5, 0.25], ["Sn", "2b", 0, 0, 0.5], ["Si", "2d", 0, 0.5, 0.75], ["P", "8g", 0.225, 0.2711, 0.6338]], "relaxed_in": "r²SCAN", "starting_structure": "a calculated one from the Open Quantum Materials Database", "slab": {"atoms": 112, "thickness_A": 17.6, "surface_cell": {"a": 10.7, "b": 13.8, "gamma": 88.0}}}, "values": {"mean_surface_energy_J_per_m2": null, "ionisation_energy_eV": null, "electron_affinity_eV": null}, "ground_state": {"method": "r²SCAN", "program": "dft", "energy_above_hull_meV_per_atom": 16, "magnetic_order": "none"}, "notes_on_the_results": {"notes": ["As cut, the slab has an electric field inside, from a polar cut or from charge that passes between its sides, and it wasn't relaxed. Another termination of this face needn't have one. Such a field tilts a slab's levels, and makes its energy depend on its thickness. So its figures are unreliable, and none is given as a value.", "The remaining notes are on the crystal's structure and ground state.", "Without spin–orbit coupling, a narrow gap in r²SCAN of a compound of Sb, Te, Hg or Tl can be too wide as well as too narrow."], "on_the_method": {"known_error": "None applies, since it gives no value."}}, "run_times": {"this_property": ["The learned potential PET-OMat, first guess at the structure, which DFT may not use (8 atoms): 9 s on 4 vCPUs (AMD EPYC).", "The learned potential PET-OMat, screening and relaxations of candidate slabs, 4 runs (at most 128 atoms): from 65 s (1 face) to 5.5 min (14 faces) on 16 vCPUs (AMD EPYC), summing to 9.5 min.", "r²SCAN single point, 32 runs: from 17 s (16 atoms, 105 k-points) to 5.5 min (112 atoms, 24 k-points, cell with vacuum) on 16 vCPUs (AMD EPYC), summing to 37 min.", "r²SCAN single point, 5 runs: from 14 s (8 atoms, 225 k-points) to 29 s (8 atoms, 210 k-points) on 4 vCPUs (AMD EPYC), summing to 1.9 min.", "r²SCAN relaxation in a fixed cell, 8 runs (cell with vacuum): from 29 s (24 atoms, 16 k-points, 6 steps) to 2.6 min (80 atoms, 6 k-points, 12 steps) on 16 vCPUs (AMD EPYC), summing to 12 min.", "r²SCAN single point with band energies, 4 runs (cell with vacuum): from 73 s (40 atoms, 25 k-points, bands at 20 k-points) to 2.4 min (80 atoms, 12 k-points, bands at 14 k-points) on 16 vCPUs (AMD EPYC), summing to 8.0 min.", "r²SCAN single point with band energies, 2 runs (8 atoms, bands at 1 k-point): 8 s (75 k-points) and 9 s (5×5×5 k-mesh) on 4 vCPUs (AMD EPYC).", "HSE06 single point with band energies (8 atoms, 75 k-points, bands at 2 k-points): 27 s on 16 vCPUs (AMD EPYC).", "HSE06 single point, 3 runs (cell with vacuum): from 54 s (24 atoms, 9 k-points) to 3.2 min (48 atoms, 6 k-points) on 16 vCPUs (AMD EPYC), summing to 6.3 min.", "Together these used 20 vCPU-hours.", "These runs were for 8 cuts of its faces together."]}}